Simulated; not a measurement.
{"formula": "Rh2SeSBr2", "space_group": "Cm", "property": "orbital make-up of the electronic states", "method": {"name": "r²SCAN+rVV10, with Löwdin's projections of the states", "program": "our DFT code", "known_error": "In our tests on 61 crystals, our DFT code and VASP agreed within 0.05 eV on a centre and 1 point on a share nine times in ten, but another choice of orbitals often changes a share by 10 to 60% of itself, and typically moves a centre by 0.1 eV, or by 0.3 for an early metal's d and 0.7 for a metal's p."}, "notes": ["Our DFT code projects the states on free atoms' orbitals, made orthogonal by Löwdin's method, and our own script averages over energy, so counts and shares are approximate.", "A shell's centre is the mean energy of the middle 80% of its filled states, over all its element's atoms, and its marks are the means around their 10% and 90% points. Its count includes its share of the bonds, so a formally empty shell has one too.", "Energies are from the valence-band top, and states are counted down to −12 eV, or −17 for Se 4p, S 3p and Br 4p. A shell may have gaps between its marks, so its centre is a mean and needn't be a level. Weight in a distant band can pull a mark far out, and the centre too.", "The shares of the highest filled and the lowest empty state are means over any states that are degenerate with them. Those within 0.3 eV can differ, since a flatter band nearby can outweigh that state.", "The rest of the states lies in shells that aren't named, such as most elements' outer s, or in no orbital, as between the atoms. Most metals' empty p shells aren't projected on, so their neighbours' counts and shares take in part of that weight.", "These states are calculated without spin–orbit coupling, which would split Br 4p and Se 4p."], "caution": "The crystal's structure or ground state is in some doubt; see the notes after the results.", "structure": {"cell": {"a": 13.185, "b": 3.501, "c": 6.441, "beta": 117.88}, "sites": [["Rh", "2a", 0, 0, 0], ["Rh", "2a", 0.4958, 0, 0.4671], ["Se", "2a", 0.6101, 0, 0.2648], ["S", "2a", 0.901, 0, 0.2152], ["Br", "2a", 0.1234, 0, 0.7836], ["Br", "2a", 0.3686, 0, 0.682]], "relaxed_in": "r²SCAN+rVV10", "starting_structure": "a calculated one from the Open Quantum Materials Database"}, "values": {"filled_shells": {"Rh 4d": {"electrons_per_atom": 7.9, "centre_eV": -2.48, "lower_mark_eV": -5.1, "upper_mark_eV": -0.7}, "Se 4p": {"electrons_per_atom": 4.1, "centre_eV": -3.54, "lower_mark_eV": -5.6, "upper_mark_eV": -0.9}, "S 3p": {"electrons_per_atom": 4.2, "centre_eV": -3.73, "lower_mark_eV": -5.7, "upper_mark_eV": -0.8}, "Br 4p": {"electrons_per_atom": 5.3, "centre_eV": -3.69, "lower_mark_eV": -5.5, "upper_mark_eV": -1.1}}, "shares_within_0.3_eV_of_the_valence_band_top_percent": {"Rh 4d": 52, "S 3p": 19, "Br 4p": 15, "Se 4p": 9, "the rest": 4}, "shares_within_0.3_eV_of_the_conduction_band_bottom_percent": {"Rh 4d": 50, "Se 4p": 19, "S 3p": 15, "Br 4p": 9, "the rest": 7}, "shares_of_the_highest_filled_state_percent": {"Rh 4d": 51, "S 3p": 22, "Se 4p": 13, "Br 4p": 12, "the rest": 3}, "shares_of_the_lowest_empty_state_percent": {"Rh 4d": 50, "S 3p": 20, "Se 4p": 18, "Br 4p": 5, "the rest": 8}}, "ground_state": {"method": "r²SCAN+rVV10", "program": "our DFT code", "energy_above_hull_meV_per_atom": 18, "magnetic_order": "none"}, "notes_on_the_results": {"notes": ["The remaining notes are on the crystal's structure and ground state.", "In our tests on compounds of Rh, Ir, Pd, Pt or Au with oxygen or a halogen, so narrow a gap in r²SCAN+rVV10 was typically 45 to 65% narrower than HSE06's, which may itself be too wide."]}, "run_times": {"this_property": ["Our DFT code, r²SCAN+rVV10 single point with density of states (6 atoms, 405 k-points, 2,890-point k-mesh for the density of states): 69 s on 16 vCPUs (Intel Xeon)."]}}